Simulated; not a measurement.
{"formula": "SrRhIrO6", "space_group": "P312", "property": "a calculation that gave no result", "of": {"calculation": "the electrons' response", "settings": {"functional": "hse06"}}, "method": {"name": "the electrons' response in HSE06, for the crystal as relaxed in r²SCAN", "program": "dft"}, "notes": ["The remaining notes are on the crystal's structure and ground state.", "The magnetic orders were compared without spin–orbit coupling, which is strong on Rh and Ir, and can change which is lowest.", "r²SCAN can choose the wrong magnetic order, or give one to a crystal that really has none."], "caution": "The crystal's structure or ground state is in some doubt; see the notes after the results.", "structure": {"cell": {"a": 5.21, "c": 5.323}, "sites": [["Sr", "1a", 0, 0, 0], ["Rh", "1d", "1/3", "2/3", 0.5], ["Ir", "1f", "2/3", "1/3", 0.5], ["O", "6l", 0.3755, 0.0053, 0.6983]], "relaxed_in": "r²SCAN", "starting_structure": "a calculated one from the Alexandria database"}, "ground_state": {"method": "r²SCAN", "program": "dft", "energy_above_hull_meV_per_atom": 26, "magnetic_order": "antiferromagnetic"}, "notes_on_the_results": {"notes": ["The electrons, or their response, did not reach self-consistency.", "The remaining notes are on the crystal's structure and ground state.", "In its magnetic order, a distortion strains the crystal by up to 1.3% and shifts atoms by up to 0.02 Å, which is averaged out in the structure that is given.", "Without a U, the gap in r²SCAN of a compound with moments on an open d shell can be several times too narrow."]}, "run_times": {"this_calculation": ["HSE06 single point (18 atoms, 36 k-points, spin-polarised): 2.4 min on 16 vCPUs (Intel Xeon).", "HSE06 DFPT permittivity and Born charges with their ground state, stopped by an error, 2 runs (18 atoms, 36 k-points, spin-polarised): 7.8 to 8.3 min each on 32 vCPUs (Intel Xeon).", "Together these used 9.2 vCPU-hours."]}}